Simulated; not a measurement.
{"formula": "CeCoSnH2", "space_group": "P6_3/mmc", "property": "band gap", "method": {"name": "HSE06, without phonons or spin–orbit coupling", "program": "dft", "known_error": "In our tests HSE06 closed several narrow gaps, of up to 0.3 eV, and an optical one of 0.75 eV. A zero can also be false where the real crystal has a lower symmetry."}, "notes": ["The remaining notes are on the crystal's structure and ground state.", "r²SCAN leaves the 4f electron of trivalent Ce at the Fermi level, which can make an insulator a metal. A partly filled 4f shell has several states in r²SCAN, and a calculation can end in one that is up to 0.1 eV per atom above the lowest.", "r²SCAN can give a metal moments that are too large, or that the real one lacks, and can choose the wrong order.", "r²SCAN puts the magnetic metals Cr, Fe and Co too low in energy beside many of their compounds, so this crystal's energy above the hull may be too high."], "caution": "Some of these results are doubtful; see the notes after them.", "structure": {"cell": {"a": 4.354, "c": 8.576}, "sites": [["Ce", "2a", 0, 0, 0], ["Co", "2c", "1/3", "2/3", 0.25], ["Sn", "2d", "1/3", "2/3", 0.75], ["H", "4f", "1/3", "2/3", 0.0654]], "relaxed_in": "r²SCAN", "starting_structure": "a calculated one, made by putting other elements into a structure from the Materials Project or the Crystallography Open Database and relaxing it with the learned potential PET-OMat"}, "values": {"band_gap_eV": 0.0, "sizes_of_the_largest_moments_within_atomic_spheres_μB": {"Co": 1.17, "Ce": 0.93}}, "ground_state": {"method": "r²SCAN", "program": "dft", "energy_above_hull_meV_per_atom": 46, "band_gap_eV": 0.0, "band_gap_with_spin_orbit_eV": 0.0, "magnetic_order": "antiferromagnetic"}, "notes_on_the_results": {"notes": ["HSE06's state is the lower of two that were found with the d or f orbitals filled differently, by 7 meV per atom.", "The remaining notes are on the crystal's structure and ground state.", "In its magnetic order, a distortion strains the crystal by up to 0.4% and shifts atoms by up to 0.02 Å, which is averaged out in the structure that is given."]}, "run_times": {"this_property": ["HSE06 single point with band energies, 2 runs (20 atoms, 54 k-points, bands at 15 k-points, spin-polarised): 30 to 52 min each on 16 vCPUs (Intel Xeon).", "PBEsol+U single point, 3 runs (20 atoms, 8 k-points, spin-polarised): 20 s to 2.2 min each on 4 vCPUs (Intel Xeon), summing to 3.8 min.", "PBEsol+U search for the lowest filling of the orbitals (20 atoms, 8 k-points, spin-polarised, light settings): 89 s on 4 vCPUs (Intel Xeon).", "Together these used 22 vCPU-hours."]}}